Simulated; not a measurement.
{"formula": "GaN", "space_group": "F-43m", "property": "Bader charges", "method": {"name": "r²SCAN, with Bader's analysis of the density", "program": "our DFT code", "known_error": "In our tests on over 100 crystals, our DFT code's and VASP's mean charges of an element differed by 0.01 e in the median, and by about 0.3 e at most, in perchlorates, where our DFT code's match a calculation with all the electrons."}, "notes": ["A Bader charge is not an oxidation state: in a salt it's usually smaller, and in an alloy it also counts how the atoms share the space.", "Our own script averages the atoms' charges, and gives any maximum of the density on a bond between two like atoms of a non-metal or metalloid to those atoms.", "The remaining notes are on the crystal's structure and ground state.", "The gap in r²SCAN is typically 20 to 30% too narrow, by our tests."], "values": {"mean_charges_e": {"Ga": 1.64, "N": -1.64}, "mean_basin_volumes_Å3": {"Ga": 9.3, "N": 13.5}}, "structure": {"cell": {"a": 4.498}, "sites": [["Ga", "4a", 0, 0, 0], ["N", "4c", 0.25, 0.25, 0.25]], "relaxed_in": "r²SCAN", "starting_structure": "a calculated one from the Open Quantum Materials Database"}, "ground_state": {"method": "r²SCAN", "program": "our DFT code", "energy_above_hull_meV_per_atom": 7, "magnetic_order": "none"}, "notes_on_the_results": {"notes": ["The remaining notes are on the crystal's structure and ground state.", "The crystal lies 7 meV per atom above another structure of this formula, one from the Materials Project in space group P6_3mc."]}, "run_times": {"this_property": ["Our DFT code, r²SCAN single point with Bader charges (2 atoms, 12×12×12 k-mesh): 1 s on 4 vCPUs (AMD EPYC)."]}}